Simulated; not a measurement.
{"formula": "Y4CoPd", "space_group": "C2/c", "property": "Bader charges", "method": {"name": "r²SCAN, with Bader's analysis of the density", "program": "our DFT code", "known_error": "In our tests on over 100 crystals, our DFT code's and VASP's mean charges of an element differed by 0.01 e in the median, and by about 0.3 e at most, in perchlorates, where our DFT code's match a calculation with all the electrons."}, "notes": ["Sites are numbered by element in the order of the structure's list, and are given only where an element's atoms differ by 0.05 e or more.", "A Bader charge is not an oxidation state: in a salt it's usually smaller, and in an alloy it also counts how the atoms share the space.", "Our own script averages the atoms' charges, and gives any maximum of the density on a bond between two like atoms of a non-metal or metalloid to those atoms.", "The remaining notes are on the crystal's structure and ground state.", "r²SCAN puts the magnetic metals Cr, Fe and Co too low in energy beside many of their compounds, so one that has been made can seem unstable, most of all where that element is among its competing phases.", "r²SCAN can give a metal moments that are too large, or that the real one lacks, and can choose the wrong order."], "caution": "Some of these results are doubtful; see the notes after them.", "values": {"mean_charges_e": null}, "structure": {"cell": {"a": 8.926, "b": 13.088, "c": 6.296, "beta": 123.49}, "sites": [["Y", "8f", 0.1237, 0.1745, 0.0982], ["Y", "8f", 0.2052, 0.4362, 0.2749], ["Co", "4e", 0, 0.9995, 0.25], ["Pd", "4e", 0, 0.6343, 0.25]], "relaxed_in": "r²SCAN", "starting_structure": "a calculated one from the Alexandria database"}, "ground_state": {"method": "r²SCAN", "program": "our DFT code", "energy_above_hull_meV_per_atom": 57, "magnetic_order": "antiferromagnetic"}, "notes_on_the_results": {"notes": ["A run for this analysis departs from the ground state's: a moment differs by 2.33 μB. So one of the two isn't converged, or they are in different states. For that reason its figures, which follow, don't count as the crystal's values.", "Bader charges, in e, as each element's mean: Y +1.22, Co −2.33 and Pd −2.54.", "Where an element's atoms differ, their charges by site are: Y1 +1.27 and Y2 +1.16.", "The atoms' regions have mean volumes, in Å³, of: Y 21.4, Co 29.2 and Pd 38.7."]}, "run_times": {"this_property": ["Our DFT code, r²SCAN single point with Bader charges (24 atoms, 160 k-points, spin-polarised): 16 min on 32 vCPUs (Intel Xeon)."]}}